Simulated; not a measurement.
{"material": "SrZrO₃/Ba₀.₅Pb₀.₅HfO₃ on Ba₀.₅Pb₀.₅HfO₃(001)", "family": "junctions of perovskite oxides", "design": {"substrate": "Ba0.5Pb0.5HfO3", "face": "001", "first": "SrZrO3", "second": "Ba0.5Pb0.5HfO3"}, "junction": "SrZrO₃/Ba₀.₅Pb₀.₅HfO₃ on Ba₀.₅Pb₀.₅HfO₃(001)", "structure": "perovskite", "substrate": "Ba₀.₅Pb₀.₅HfO₃", "face": "(001)", "method": {"program": "dft", "version": "0.2.0 for most permittivities and relaxations of superlattices", "settings": "PAW at 520 eV. Each layer is relaxed in r²SCAN as a strained bulk crystal. Its band edges are those of a dielectric-dependent hybrid, which is PBE0 with its share of exact exchange set once to the inverse of the layer's electronic permittivity in r²SCAN. r²SCAN adds the shifts from a finer k-mesh and from spin–orbit coupling. The potentials at the atoms of an r²SCAN superlattice line up the two layers, whose middles are held while the interfaces relax, and the barriers are the mean of its two interfaces'."}, "check_against_measurements": {"summary": "The barrier for holes was compared with five measured junctions (Schafranek et al., 2011; Treske et al., 2015; Baniecki et al., 2017; Kim et al., 2019; Hoffmann et al., 2026), which are too few for a verdict. Two of the five are photoemission values that their authors think 0.3 and 0.4 eV too small, and two more junctions were left out since laboratories disagree. Its mean error was 0.58 eV in a value, more than the measured values' mean size of 0.34 eV, and 0.43 eV in a change between two junctions, which beats predicting no change (0.73 eV) only through one of the five. Two barriers calculated as 1.1 eV were measured as 0.16 and 0.30 eV, and one calculated as −0.54 eV as 0.15 eV. HSE06, which hadn't been chosen beforehand, did better on the same five, with 0.37 eV in a value and 0.16 eV in a change. The barrier for electrons did worse than predicting no change, with a mean error of 1.2 eV on six junctions, whose values were derived from valence offsets and gaps, or from tunnelling fits that their authors call underestimates (Kim et al., 2017 and 2019; Cho et al., 2021). Alloys and the gaps are unchecked.", "properties": {"barrier for holes": {"bar": "missed, with too few cases, an error in a change of 0.43 eV, against a bar of 0.35 and 0.73 for predicting no change, and an error in a value of 0.58 eV, against a bar of 0.17", "least_change_taken_as_resolved": "0.75 eV"}}, "failed": {"barrier for electrons": "an error in a change of 0.83 eV, against a bar of 0.13 and 0.27 for predicting no change"}}, "warnings": "An alloy is one small ordered cell, the interfaces are undoped, and the atoms don't vibrate. Whether a layer could be grown, or would relax its strain, separate or take another structure, is untested. Each bulk layer keeps a centre of inversion, so a ferroelectric is calculated unpolarised. The superlattice's free planes can polarise. In five junctions with a titanate, barring their moves in the plane changed the r²SCAN line-up by up to 0.05 eV. Relaxed in the DFT code's r²SCAN, eleven alloys' lattice constants lay from 0.1% below to 0.8% above the interpolated ones, so an alloy's strains can be out by that much. Two B cations in equal amounts are in rock-salt order, whose gap may be far from a random alloy's. The layers share an AO plane at one interface and a BO₂ plane at the other, and the barriers are the mean of the two. Those planes leave no charge even where the cations' valences differ, so any electron gas is left out.", "definitions": "The barrier for electrons is the second layer's conduction edge less the first's, and that for holes is the first's valence edge less the second's. Of the four methods, the last is the result, and the only one that the check against measurements speaks of. The substrate only sets the lattice in the plane. Strain is positive under tension, against a lattice that in an alloy is interpolated linearly between calculated ones.", "barriers_from_the_first_layer_into_the_second_eV": {"r²SCAN": {"electrons": 0.047, "holes": -0.316}, "HSE06": {"electrons": 0.031, "holes": -0.571}, "dielectric-dependent hybrid": {"electrons": -0.085, "holes": -0.756}, "that hybrid with spin–orbit coupling": {"electrons": -0.66, "holes": -0.76}}, "calculated_alignment": "straddling (type I)", "layers": [{"material": "SrZrO₃", "is_an_ordered_model_of_an_alloy": false, "strains_along_the_cell_vectors_in_the_plane_percent": [0.84, 0.84], "principal_strains_in_the_plane_percent": [0.84, 0.84], "strain_along_the_growth_percent": -0.64, "mean_bonds_A": {"Zr–O": 2.107}, "mean_B_O_B_angles_degrees": {"in the plane": 157.2, "across the plane": 154.6}, "electronic_permittivity_r2scan": 4.25, "share_of_exact_exchange": 0.236, "orbitals_of_the_edges_r2scan": {"valence": {"O 2p": 0.988}, "conduction": {"O 2p": 0.022, "Zr 4d": 0.978}}, "gap_eV": {"r²SCAN": 4.266, "HSE06": 5.285, "dielectric-dependent hybrid": 5.915, "that hybrid with spin–orbit coupling": 5.905}, "structure_before_relaxing_A": {"symbols": ["O", "O", "O", "O", "O", "O", "O", "O", "O", "O", "O", "O", "Zr", "Zr", "Zr", "Zr", "Sr", "Sr", "Sr", "Sr"], "cell": [[5.861, 0.0, 0.0], [0.0, 5.861, 0.0], [0.0, 0.0, 8.178698]], "positions": [[1.318725, 1.611775, -0.204453], [4.249225, 1.318725, 0.204453], [1.611775, 4.542275, -0.204453], [4.542275, 4.249225, 0.204453], [0.293071, 0.0, 2.044674], [2.637429, 2.9305, 2.044674], [1.318725, 1.611775, 4.293802], [4.249225, 1.318725, 3.884896], [1.611775, 4.542275, 4.293802], [4.542275, 4.249225, 3.884896], [-0.293071, 0.0, 6.134023], [3.223571, 2.9305, 6.134023], [0.0, 0.0, 0.0], [2.9305, 2.9305, 0.0], [0.0, 0.0, 4.089349], [2.9305, 2.9305, 4.089349], [2.9305, 0.0, 2.044674], [0.0, 2.9305, 2.044674], [2.9305, 0.0, 6.134023], [0.0, 2.9305, 6.134023]]}, "structure_after_relaxing_A": {"symbols": ["O", "O", "O", "O", "O", "O", "O", "O", "O", "O", "O", "O", "Zr", "Zr", "Zr", "Zr", "Sr", "Sr", "Sr", "Sr"], "cell": [[5.861, 0.0, 0.0], [0.0, 5.861, 0.0], [0.0, 0.0, 8.167673]], "positions": [[1.281032, 1.651043, 7.841994], [4.211532, 1.279457, 0.32568], [1.649468, 4.581543, 7.841994], [4.579968, 4.209957, 0.32568], [0.447662, 0.107067, 2.041918], [2.482838, 3.037567, 2.041918], [1.281032, 1.651043, 4.409516], [4.211532, 1.279457, 3.758157], [1.649468, 4.581543, 4.409516], [4.579968, 4.209957, 3.758157], [5.413338, -0.107067, 6.125755], [3.378162, 2.823433, 6.125755], [0.0, -0.0, 0.0], [2.9305, 2.9305, 0.0], [0.0, -0.0, 4.083837], [2.9305, 2.9305, 4.083837], [2.967672, -0.166048, 2.041918], [-0.037172, 2.764452, 2.041918], [2.893328, 0.166048, 6.125755], [0.037172, 3.096548, 6.125755]]}}, {"material": "Ba₀.₅Pb₀.₅HfO₃", "is_an_ordered_model_of_an_alloy": true, "strains_along_the_cell_vectors_in_the_plane_percent": [0.0, 0.0], "principal_strains_in_the_plane_percent": [0.0, 0.0], "strain_along_the_growth_percent": 0.48, "mean_bonds_A": {"Hf–O": 2.087}, "mean_B_O_B_angles_degrees": {"in the plane": 169.5, "across the plane": 165.3}, "electronic_permittivity_r2scan": 4.97, "share_of_exact_exchange": 0.201, "orbitals_of_the_edges_r2scan": {"valence": {"O 2p": 0.79, "Pb 6s": 0.201}, "conduction": {"O 2s": 0.02, "O 2p": 0.037, "Hf 5d": 0.765, "Pb 6p": 0.173}}, "gap_eV": {"r²SCAN": 3.998, "HSE06": 4.745, "dielectric-dependent hybrid": 5.075, "that hybrid with spin–orbit coupling": 4.485}, "structure_before_relaxing_A": {"symbols": ["O", "O", "O", "O", "O", "O", "O", "O", "O", "O", "O", "O", "Hf", "Hf", "Hf", "Hf", "Ba", "Pb", "Ba", "Pb"], "cell": [[5.861, 0.0, 0.0], [0.0, 5.861, 0.0], [0.0, 0.0, 8.288]], "positions": [[1.318725, 1.611775, -0.207218], [4.249225, 1.318725, 0.207218], [1.611775, 4.542275, -0.207218], [4.542275, 4.249225, 0.207218], [0.293025, 0.0, 2.072], [2.637475, 2.9305, 2.072], [1.318725, 1.611775, 4.351218], [4.249225, 1.318725, 3.936782], [1.611775, 4.542275, 4.351218], [4.542275, 4.249225, 3.936782], [-0.293025, 0.0, 6.216], [3.223525, 2.9305, 6.216], [0.0, 0.0, 0.0], [2.9305, 2.9305, 0.0], [0.0, 0.0, 4.144], [2.9305, 2.9305, 4.144], [2.9305, 0.0, 2.072], [0.0, 2.9305, 2.072], [2.9305, 0.0, 6.216], [0.0, 2.9305, 6.216]]}, "structure_after_relaxing_A": {"symbols": ["O", "O", "O", "O", "O", "O", "O", "O", "O", "O", "O", "O", "Hf", "Hf", "Hf", "Hf", "Ba", "Pb", "Ba", "Pb"], "cell": [[5.861, 0.0, 0.0], [0.0, 5.861, 0.0], [0.0, 0.0, 8.32805]], "positions": [[1.369817, 1.560698, 8.142281], [4.288241, 1.357711, 0.002124], [1.572759, 4.503289, 8.325926], [4.491183, 4.300302, 0.185769], [0.128019, 0.235033, 2.082012], [2.692966, 2.805257, 2.082012], [1.369817, 1.560698, 4.349794], [4.288241, 1.357711, 4.161901], [1.572759, 4.503289, 4.166149], [4.491183, 4.300302, 3.978256], [5.732981, -0.235033, 6.246037], [3.168034, 3.055743, 6.246037], [0.0, -0.0, 0.0], [2.9305, 2.9305, 0.0], [0.0, -0.0, 4.164025], [2.9305, 2.9305, 4.164025], [2.967177, -0.037215, 2.082012], [0.162294, 2.766347, 2.082012], [2.893823, 0.037215, 6.246037], [-0.162294, 3.094653, 6.246037]]}}], "superlattice": {"thicknesses_A": {"Ba₀.₅Pb₀.₅HfO₃": 22.9, "SrZrO₃": 26.5}, "atoms_held": [1, 3, 6, 8, 11, 14, 17, 20, 23, 26, 29, 31, 34, 36, 39, 42, 45, 48, 51, 53, 56, 59, 63, 66, 70, 73, 76, 79, 82, 85, 89, 92, 95, 98, 102, 105, 108, 111, 115, 118], "structure_before_relaxing_A": {"symbols": ["O", "O", "O", "O", "O", "O", "O", "O", "O", "O", "O", "O", "O", "O", "O", "O", "O", "O", "O", "O", "O", "O", "O", "O", "O", "O", "O", "O", "O", "O", "O", "O", "O", "Hf", "Hf", "Hf", "Hf", "Hf", "Hf", "Hf", "Hf", "Hf", "Hf", "Hf", "Ba", "Ba", "Ba", "Pb", "Pb", "Pb", "Ba", "Ba", "Pb", "Pb", "Pb", "O", "O", "O", "O", "O", "O", "O", "O", "O", "O", "O", "O", "O", "O", "O", "O", "O", "O", "O", "O", "O", "O", "O", "O", "O", "O", "O", "O", "O", "O", "O", "O", "O", "O", "O", "O", "O", "O", "O", "Zr", "Zr", "Zr", "Zr", "Zr", "Zr", "Zr", "Zr", "Zr", "Zr", "Zr", "Zr", "Zr", "Sr", "Sr", "Sr", "Sr", "Sr", "Sr", "Sr", "Sr", "Sr", "Sr", "Sr", "Sr", "Sr"], "cell": [[5.861, 0.0, 0.0], [0.0, 5.861, 0.0], [0.0, 0.0, 49.447075]], "positions": [[1.369817, 1.560698, 49.261306], [1.369817, 1.560698, 8.142281], [1.369817, 1.560698, 16.470331], [4.288241, 1.357711, 8.330174], [4.288241, 1.357711, 16.658224], [1.572759, 4.503289, 49.444951], [1.572759, 4.503289, 8.325926], [1.572759, 4.503289, 16.653976], [4.491183, 4.300302, 8.513819], [4.491183, 4.300302, 16.841869], [0.128019, 0.235033, 2.082012], [0.128019, 0.235033, 10.410062], [0.128019, 0.235033, 18.738112], [2.692966, 2.805257, 2.082012], [2.692966, 2.805257, 10.410062], [2.692966, 2.805257, 18.738112], [1.369817, 1.560698, 4.349794], [1.369817, 1.560698, 12.677844], [1.369817, 1.560698, 21.005894], [4.288241, 1.357711, 4.161901], [4.288241, 1.357711, 12.489951], [4.288241, 1.357711, 20.818001], [1.572759, 4.503289, 4.166149], [1.572759, 4.503289, 12.494199], [1.572759, 4.503289, 20.822249], [4.491183, 4.300302, 3.978256], [4.491183, 4.300302, 12.306306], [4.491183, 4.300302, 20.634356], [5.732981, 5.625967, 6.246037], [5.732981, 5.625967, 14.574087], [3.168034, 3.055743, 6.246037], [3.168034, 3.055743, 14.574087], [3.168034, 3.055743, 22.902137], [-0.0, -0.0, 0.0], [-0.0, -0.0, 8.32805], [-0.0, -0.0, 16.6561], [2.9305, 2.9305, 8.32805], [2.9305, 2.9305, 16.6561], [-0.0, -0.0, 4.164025], [-0.0, -0.0, 12.492075], [-0.0, -0.0, 20.820125], [2.9305, 2.9305, 4.164025], [2.9305, 2.9305, 12.492075], [2.9305, 2.9305, 20.820125], [2.967177, 5.823785, 2.082012], [2.967177, 5.823785, 10.410062], [2.967177, 5.823785, 18.738112], [0.162294, 2.766347, 2.082012], [0.162294, 2.766347, 10.410062], [0.162294, 2.766347, 18.738112], [2.893823, 0.037215, 6.246037], [2.893823, 0.037215, 14.574087], [5.698706, 3.094653, 6.246037], [5.698706, 3.094653, 14.574087], [5.698706, 3.094653, 22.902137], [1.281032, 1.651043, 24.618377], [1.281032, 1.651043, 32.78605], [1.281032, 1.651043, 40.953723], [4.211532, 1.279457, 25.269736], [4.211532, 1.279457, 33.437409], [4.211532, 1.279457, 41.605082], [4.211532, 1.279457, 0.32568], [1.649468, 4.581543, 24.618377], [1.649468, 4.581543, 32.78605], [1.649468, 4.581543, 40.953723], [4.579968, 4.209957, 25.269736], [4.579968, 4.209957, 33.437409], [4.579968, 4.209957, 41.605082], [4.579968, 4.209957, 0.32568], [0.447662, 0.107067, 26.985974], [0.447662, 0.107067, 35.153647], [0.447662, 0.107067, 43.32132], [2.482838, 3.037567, 26.985974], [2.482838, 3.037567, 35.153647], [2.482838, 3.037567, 43.32132], [1.281032, 1.651043, 29.353572], [1.281032, 1.651043, 37.521245], [1.281032, 1.651043, 45.688918], [4.211532, 1.279457, 28.702213], [4.211532, 1.279457, 36.869886], [4.211532, 1.279457, 45.037559], [1.649468, 4.581543, 29.353572], [1.649468, 4.581543, 37.521245], [1.649468, 4.581543, 45.688918], [4.579968, 4.209957, 28.702213], [4.579968, 4.209957, 36.869886], [4.579968, 4.209957, 45.037559], [5.413338, 5.753933, 22.902138], [5.413338, 5.753933, 31.069811], [5.413338, 5.753933, 39.237484], [5.413338, 5.753933, 47.405157], [3.378162, 2.823433, 31.069811], [3.378162, 2.823433, 39.237484], [3.378162, 2.823433, 47.405157], [-0.0, -0.0, 24.944056], [-0.0, -0.0, 33.111729], [-0.0, -0.0, 41.279402], [2.9305, 2.9305, 24.944056], [2.9305, 2.9305, 33.111729], [2.9305, 2.9305, 41.279402], [2.9305, 2.9305, -0.0], [-0.0, -0.0, 29.027893], [-0.0, -0.0, 37.195566], [-0.0, -0.0, 45.363239], [2.9305, 2.9305, 29.027893], [2.9305, 2.9305, 37.195566], [2.9305, 2.9305, 45.363239], [2.967672, 5.694952, 26.985974], [2.967672, 5.694952, 35.153647], [2.967672, 5.694952, 43.32132], [5.823828, 2.764452, 26.985974], [5.823828, 2.764452, 35.153647], [5.823828, 2.764452, 43.32132], [2.893328, 0.166048, 22.902138], [2.893328, 0.166048, 31.069811], [2.893328, 0.166048, 39.237484], [2.893328, 0.166048, 47.405157], [0.037172, 3.096548, 31.069811], [0.037172, 3.096548, 39.237484], [0.037172, 3.096548, 47.405157]]}, "structure_after_relaxing_A": {"symbols": ["O", "O", "O", "O", "O", "O", "O", "O", "O", "O", "O", "O", "O", "O", "O", "O", "O", "O", "O", "O", "O", "O", "O", "O", "O", "O", "O", "O", "O", "O", "O", "O", "O", "Hf", "Hf", "Hf", "Hf", "Hf", "Hf", "Hf", "Hf", "Hf", "Hf", "Hf", "Ba", "Ba", "Ba", "Pb", "Pb", "Pb", "Ba", "Ba", "Pb", "Pb", "Pb", "O", "O", "O", "O", "O", "O", "O", "O", "O", "O", "O", "O", "O", "O", "O", "O", "O", "O", "O", "O", "O", "O", "O", "O", "O", "O", "O", "O", "O", "O", "O", "O", "O", "O", "O", "O", "O", "O", "O", "Zr", "Zr", "Zr", "Zr", "Zr", "Zr", "Zr", "Zr", "Zr", "Zr", "Zr", "Zr", "Zr", "Sr", "Sr", "Sr", "Sr", "Sr", "Sr", "Sr", "Sr", "Sr", "Sr", "Sr", "Sr", "Sr"], "cell": [[5.861, 0.0, 0.0], [0.0, 5.861, 0.0], [0.0, 0.0, 49.447075]], "positions": [[1.346128, 1.570315, 49.146014], [1.369817, 1.560698, 8.142281], [1.502937, 1.442565, 16.483448], [4.288241, 1.357711, 8.330174], [4.433673, 1.504716, 16.737264], [1.617643, 4.548524, 49.188888], [1.572759, 4.503289, 8.325926], [1.509519, 4.446398, 16.619432], [4.491183, 4.300302, 8.513819], [4.400778, 4.406561, 16.786864], [0.172816, -0.128554, 2.080172], [0.128019, 0.235033, 10.410062], [0.133222, 0.152767, 18.746178], [2.816941, 2.907021, 2.089436], [2.692966, 2.805257, 10.410062], [2.946909, 2.893199, 18.743774], [1.472869, 1.443049, 4.334259], [1.369817, 1.560698, 12.677844], [1.574198, 1.388073, 21.045633], [4.324448, 1.375177, 4.12698], [4.288241, 1.357711, 12.489951], [4.530157, 1.606519, 20.625348], [1.516009, 4.432765, 4.260506], [1.572759, 4.503289, 12.494199], [1.478256, 4.417212, 20.995521], [4.484018, 4.294301, 3.973004], [4.491183, 4.300302, 12.306306], [4.287743, 4.535892, 20.73646], [5.700959, 5.618852, 6.24338], [5.732981, 5.625967, 14.574087], [3.198521, 3.051212, 6.24681], [3.168034, 3.055743, 14.574087], [3.279595, 2.817159, 22.879997], [-0.01487, 0.05652, -0.026338], [0.0, 0.0, 8.32805], [-0.000712, -0.012869, 16.664843], [2.9305, 2.9305, 8.32805], [2.866227, 2.948022, 16.655121], [0.003023, 0.054806, 4.164925], [0.0, 0.0, 12.492075], [-0.005781, -0.045206, 20.823818], [2.872735, 2.928101, 4.160262], [2.9305, 2.9305, 12.492075], [2.904124, 2.94328, 20.848486], [2.920441, 5.872752, 2.093247], [2.967177, 5.823785, 10.410062], [2.900929, 5.846341, 18.742525], [-0.178345, 3.225453, 2.128728], [0.162294, 2.766347, 10.410062], [-0.331003, 2.716833, 18.707222], [2.898178, 0.034418, 6.25622], [2.893823, 0.037215, 14.574087], [5.671474, 3.146858, 6.240241], [5.698706, 3.094653, 14.574087], [5.812898, 2.664079, 22.833388], [1.243456, 1.691992, 24.706221], [1.281032, 1.651043, 32.78605], [1.282143, 1.650092, 40.947266], [4.210946, 1.285309, 25.247588], [4.211532, 1.279457, 33.437409], [4.212246, 1.281414, 41.605724], [4.224598, 1.27105, 0.10757], [1.734192, 4.663807, 24.672601], [1.649468, 4.581543, 32.78605], [1.647379, 4.581295, 40.956756], [4.579286, 4.221815, 25.236926], [4.579968, 4.209957, 33.437409], [4.578078, 4.21282, 41.607666], [4.592447, 4.209735, 0.235611], [0.429636, 0.098774, 26.976526], [0.447662, 0.107067, 35.153647], [0.444505, 0.122125, 43.321159], [2.494128, 3.040849, 26.983142], [2.482838, 3.037567, 35.153647], [2.481358, 3.028015, 43.317915], [1.2811, 1.642643, 29.342217], [1.281032, 1.651043, 37.521245], [1.266056, 1.665097, 45.698495], [4.209862, 1.269647, 28.700362], [4.211532, 1.279457, 36.869886], [4.199946, 1.271764, 45.073375], [1.650176, 4.575941, 29.353218], [1.649468, 4.581543, 37.521245], [1.662093, 4.600124, 45.655073], [4.586609, 4.196523, 28.699888], [4.579968, 4.209957, 36.869886], [4.582705, 4.209447, 45.033005], [5.517184, 6.071546, 22.873154], [5.413157, 5.75235, 31.067834], [5.413338, 5.753933, 39.237484], [5.46265, 5.711699, 47.409822], [3.376764, 2.820017, 31.068525], [3.378162, 2.823433, 39.237484], [3.339383, 2.895663, 47.398329], [0.024848, -0.070657, 24.947848], [0.0, 0.0, 33.111729], [-0.000649, 0.002152, 41.277898], [2.91668, 2.902693, 24.945611], [2.9305, 2.9305, 33.111729], [2.930282, 2.930314, 41.278008], [2.919587, 2.945902, -0.013515], [-0.003329, -0.011979, 29.027426], [0.0, 0.0, 37.195566], [0.007286, -0.003497, 45.359205], [2.932213, 2.925011, 29.024707], [2.9305, 2.9305, 37.195566], [2.919881, 2.932035, 45.359691], [2.966618, 5.686808, 26.963742], [2.967672, 5.694952, 35.153647], [2.968183, 5.693875, 43.326993], [5.821396, 2.725497, 26.964324], [5.823828, 2.764452, 35.153647], [5.822284, 2.765746, 43.324334], [2.944056, 0.02739, 22.835011], [2.891963, 0.163641, 31.064906], [2.893328, 0.166048, 39.237484], [2.913701, 0.147199, 47.407125], [0.037521, 3.089826, 31.062867], [0.037172, 3.096548, 39.237484], [0.011809, 3.095074, 47.439235]]}}, "run_times": ["r²SCAN relaxation of a strained layer in the DFT code, 4 runs (20 atoms): 36 to 112 s each on 16 vCPUs (AMD EPYC, Intel Xeon).", "r²SCAN bands and permittivity of a strained layer in the DFT code, 2 runs (20 atoms): 79 to 286 s each on 16 vCPUs (Intel Xeon).", "r²SCAN, HSE06, dielectric-dependent hybrid and spin–orbit levels of a strained layer in the DFT code, 2 runs (20 atoms): 179 to 301 s each on 16 vCPUs (AMD EPYC, Intel Xeon).", "r²SCAN relaxation of the superlattice (120 atoms): 379 s on 16 vCPUs (Intel Xeon)."]}